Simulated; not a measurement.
{"formula": "Ti2CSe", "space_group": "P6_3/mmc", "property": "relaxed structure and formation energy", "method": {"name": "r²SCAN", "program": "dft", "known_error": "On compounds other than oxides and halides in our tests, it missed measured formation enthalpies by 0.06 eV per atom and volumes by 1.6% on average. Its competing phases and elements may have used any of our builds. Put on one zero, their energies agreed within 0.13 meV per atom in nine of ten, but about one magnetic run in fifty ended in another state."}, "notes": ["A learned potential took the relaxation's first steps, and DFT finished it. No distortion of lower symmetry was looked for, except any that an order of spins or orbitals brings, so the crystal may be unstable against one.", "The hull is built from a list of measured and predicted phases of these elements, in the same method. Most of those were relaxed by a learned potential and then loosely by DFT, which in a few left the potential's cell as it was.", "In our tests the cohesive energies of 22 transition metals missed by 0.4 eV per atom on average, and a compound carries its elements' errors in proportion.", "The states at the Fermi level are averaged over about 0.1 eV.", "The formation energy is relative to ω-Ti (lower in r²SCAN than its usual form), graphite and trigonal Se.", "Our list of phases has no other structure of this formula, so none was compared."], "values": {"formation_energy_eV_per_atom": -1.22, "energy_above_hull_meV_per_atom": 0, "cohesive_energy_eV_per_atom": 6.1, "band_gap_eV": 0.0, "states_at_fermi_level_per_eV_per_atom": 0.28, "unenhanced_sommerfeld_coefficient_mJ_per_K2_per_mol_of_atoms": 0.65, "density_g_per_cm3": 5.78, "volume_Å3_per_atom": 13.42, "magnetic_order": "none", "dimensions_of_bonding": 3, "is_polar": false, "nearest_neighbours_Å": {"Ti–C": 2.17, "Ti–Se": 2.62}, "neighbours": {"Ti": "3 C at 2.17 Å, 3 Se at 2.62 Å and 9 Ti (3 at 2.87 and 6 at 3.26 Å) [TiC₃Se₃ octahedron, angles 77 to 97°]", "C": "6 Ti at 2.17 Å", "Se": "6 Ti at 2.62 Å"}, "lowest_mixture_of_other_formulas": [{"formula": "Ti6C5", "space_group": "C2/m", "share_of_atoms": 0.55, "formation_energy_eV_per_atom": -0.984, "structure_is_from": "Alexandria"}, {"formula": "Ti3Se4", "space_group": "P6_3/m", "share_of_atoms": 0.35, "formation_energy_eV_per_atom": -1.366, "structure_is_from": "the Materials Project"}, {"formula": "TiSe", "space_group": "P-6m2", "share_of_atoms": 0.1, "formation_energy_eV_per_atom": -1.281, "structure_is_by_analogy": true}], "energy_above_that_mixture_meV_per_atom": -73}, "structure": {"cell": {"a": 3.264, "c": 11.636}, "sites": [["Ti", "4f", "1/3", "2/3", 0.5933], ["C", "2a", 0, 0, 0], ["Se", "2c", "1/3", "2/3", 0.25]], "relaxed_in": "r²SCAN", "before_relaxation": {"source": "a calculated one, made by putting other elements into a structure from the Materials Project or the Crystallography Open Database and relaxing it with the learned potential PET-OMat", "space_group": "P6_3/mmc", "cell": {"a": 3.271, "c": 11.684}, "sites": [["Ti", "4f", "1/3", "2/3", 0.5924], ["C", "2a", 0, 0, 0], ["Se", "2c", "1/3", "2/3", 0.25]]}}, "notes_on_the_results": {"notes": ["Through its 3 C and 3 Se, Ti shares a face with 1 Ti, edges with 9 Ti, and corners with 9 Ti (Ti–C/Se–Ti 138 to 180°).", "The relaxed crystal is itself among the listed phases, one built by analogy with a form of Ti₂CS.", "No lower state came from starting with parallel spins.", "Its electrons could fill whole bands, but these overlap the next by at least 0.85 eV."]}, "run_times": {"relaxation_and_ground_state": ["r²SCAN single point, 5 runs (8 atoms): from 7 s (363 k-points, light settings) to 14 s (363 k-points, spin-polarised, light settings) on 4 vCPUs (AMD EPYC), summing to 56 s.", "r²SCAN relaxation (8 atoms, 576 k-points, 7 steps): 19 s on 4 vCPUs (AMD EPYC).", "r²SCAN single point with band energies (8 atoms, 576 k-points, bands at 184 k-points): 27 s on 4 vCPUs (AMD EPYC).", "Together these used 6.8 vCPU-minutes."]}}